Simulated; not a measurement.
{"step": "star-C4* → CCC* + C*", "abbreviations": {"star-C4": "three bare carbon atoms around a fourth, C4"}, "face": "Mo₃Si(110)", "about": "Part of a survey of atoms and small clusters of C, B, Si and P, some with N or O, which a precursor or co-reactant might leave in the thermal atomic layer deposition of Mo3Si on itself. The slab was cut from the crystal at rev-vdW-DF2's lattice (a = 4.891 Å), and is 6.7 Å thick, with its lowest 44% of atoms held and Si outermost. In rev-vdW-DF2 it had the lowest surface energy of 15 endings of 5 low-index faces that aren't polar, each in its smallest cell, at chemical potentials midway between those of the film's equilibria with its two neighbouring solids. In rev-vdW-DF2's tests of this slab with Cl, CO and an adatom, a finer k-mesh than the energies' moved an energy of adsorption by up to 0.008 eV (0.5%), a wider cell (where the site was the same) by 0.005 eV (0.3%), and more held layers by 0.05 eV (3.1%), where the percentages are of those energies' mean size.", "method": "Plane-wave PAW DFT in our DFT code. rev-vdW-DF2 made the structures and vibrations, from starts that learned potentials proposed, and r²SCAN+rVV10, optB88-vdW and RPBE are single points on those structures. optB88-vdW is close kin to rev-vdW-DF2, so their agreement shows little, and RPBE has no dispersion, so it binds large fragments too weakly. A star marks what is adsorbed. Each fragment is alone in its cell on a clean face, where a film that grows is crowded and rough. Energies are electronic, with no zero-point energy unless they say so. The slab is Mo48Si24, with its lowest 32 atoms held, in a cell of 1.35 nm² by 22.5 Å, with a dipole correction. Its k-mesh is 2×2 shifted for structures and 3×3 shifted for energies, which are extrapolated from a Gaussian smearing of 0.2 eV. Each energy had a search for lower electronic states. rev-vdW-DF2's also tested for a magnet, and the other methods have spin only where it found one. Wavenumbers are with the slab held still, so by the reduced mass the stretch of a bond to one of its atoms is too low, by up to about half where that atom is much the lighter. Reactants and products are each at their lowest found, and apart, from runs that aren't among those timed here. Atoms count as bonded within 1.22 times the sum of their covalent radii plus 0.1 Å, and hollows of different stacking aren't told apart.", "search": "The learned potential PET-MAD began 18 scans and 40 guesses with the bonds half made, and refined the lowest, which it also tried at 24 other places. Another learned potential climbed from 32 copies of the lowest tops. DFT tried 2 of the lowest paths, and a lower one may exist. Moves between sites and conformers are taken to be faster than the step. One calculator jumped between all these structures, which is the likely cause of any warning on its trajectory's energy.", "known_errors": ["Against 15 barriers of small molecules on Ru, Rh, Ir and NiAl, derived from measurements (three are those of functionals that match molecular beams, one of them RPBE), the mean absolute error was 0.41 eV (46% of the mean size) in rev-vdW-DF2, 0.50 (55%) in r²SCAN+rVV10, 0.35 (39%) in optB88-vdW and 0.16 (18%) in RPBE. On average rev-vdW-DF2 put the 7 from the gas 0.56 eV (77%) too low, the 5 splittings on the surface 0.29 eV (31%) too low and the 3 recombinations 0.28 eV (22%) too high. In rev-vdW-DF2, 29 differences between them of over 0.2 eV (0.87 on average) were 58% off, and 86% had the right sign. So rev-vdW-DF2 missed our pass mark (0.2 eV and 25%, with differences under 50% off and 85% right in sign). RPBE met it. Trends between faces are barely tested. No measured case had a halogen, a precursor or a large ligand, or was on Mo or a silicide.", "No measured case had B, Si, P, a bare cluster or a C–C scission, and the error in an energy of formation grows with each atom.", "A random 162 steps were searched again on PET-MAD alone, about three times as hard and from another seed. In rev-vdW-DF2 its top was over 0.1 eV lower (about 14% of a typical barrier) in 24, and that much higher in 11. Only 10 of the lower ones were converged saddles that lead to the products, and those were at most 0.5 eV lower.", "As a test of the program alone, VASP made r²SCAN+rVV10 single points on the same structures for 1099 steps of smaller fragments without spin. Its barriers differed from our DFT code's by a mean 0.004 eV (0.6% of their mean size), and by at most 0.03."], "outcome": "The top is a saddle that was converged on DFT's forces, with a negative curvature along its mode. DFT relaxations from its two sides gave the structures before and after it. Those could stop at 0.05 eV/Å, so either may be a shelf and no true minimum.", "top_above_the_reactants_eV": {"rev-vdW-DF2": 0.3, "r²SCAN+rVV10": 0.26, "optB88-vdW": 0.3, "RPBE": 0.32, "range": "0.06 eV, 20% of their mean size (0.04 eV without RPBE)"}, "reaction_energy_eV": {"rev-vdW-DF2": -0.35, "r²SCAN+rVV10": -0.57, "optB88-vdW": -0.37, "RPBE": -0.41, "range": "0.22 eV, 52% of their mean size (0.22 eV without RPBE)", "signs": "agree"}, "rates": {"about": "By transition-state theory, at kT/h over the highest in free energy of the top and the two sides, with no tunnelling, diffusion or count of equivalent paths. Where two fragments meet, a constant is per site, and is to be multiplied by both coverages. The adsorbate's atoms vibrate harmonically on a rigid slab, with imaginary modes and those under 50 cm⁻¹ raised to that, which understates the entropy of what is loosely bound.", "°C": [200, 300, 400], "forward": {"rev-vdW-DF2_zero_point_change_to_the_top_eV": -0.04, "rev-vdW-DF2_prefactor_over_the_top_at_300_°C_per_s": "1.0e+13", "log10_rate_constant_per_s": {"rev-vdW-DF2": [10.3, 10.8, 11.2], "r²SCAN+rVV10": [10.7, 11.1, 11.5], "optB88-vdW": [10.2, 10.7, 11.1], "RPBE": [10.0, 10.6, 11.0], "range": [0.7, 0.5, 0.5], "range_without_RPBE": [0.5, 0.4, 0.4]}}, "backward": {"rev-vdW-DF2_zero_point_change_to_the_top_eV": -0.04, "rev-vdW-DF2_prefactor_over_the_top_at_300_°C_per_s": "4.9e+12", "log10_rate_constant_per_s": {"rev-vdW-DF2": [6.2, 7.4, 8.2], "r²SCAN+rVV10": [4.2, 5.7, 6.8], "optB88-vdW": [5.9, 7.1, 8.0], "RPBE": [5.2, 6.5, 7.5], "range": [2.0, 1.7, 1.4], "range_without_RPBE": [2.0, 1.7, 1.4]}}}, "in_rev-vdW-DF2": {"apart": {"star-C4*": "C to 1 Mo and 1 Si; C to 2 Mo; C to 2 Mo and 1 Si; C to 4 Mo and 1 Si", "C*": "C to 3 Mo and 1 Si", "CCC*": "C to 2 Mo and 1 Si (×2); C to 1 Mo"}, "along_the_path": {"before": {"eV_against_the_top_on_the_structures_mesh": -0.3, "parting_C2–C4_Å": 1.52, "bonded": "C to 1 Mo and 1 Si; C to 2 Mo; C to 2 Mo and 1 Si; C to 4 Mo and 1 Si"}, "top": {"eV_against_the_top_on_the_structures_mesh": 0.0, "parting_C2–C4_Å": 1.94, "bonded": "C to 1 Mo and 1 Si; C to 2 Mo; C to 2 Mo and 1 Si; C to 4 Mo and 1 Si"}, "after": {"eV_against_the_top_on_the_structures_mesh": -0.64, "parting_C2–C4_Å": 2.76, "bonded": "C to 1 Mo and 1 Si; C to 1 Mo; C to 2 Mo and 1 Si; C to 4 Mo and 1 Si"}}, "at_the_top": {"bonds_to_the_slab_Å": {"C1–Si(s)": [1.85], "C1–Mo(s)": [2.05], "C2–Mo(s)": [2.26, 2.63], "C3–Si(s)": [1.87], "C3–Mo(s)": [2.17, 2.25], "C4–Si(s)": [1.97], "C4–Mo(s)": [2.04, 2.22, 2.24, 2.33]}, "own_bonds_Å": {"C1–C2": 1.41, "C2–C3": 1.39}, "bader_charge_e": -3.65, "bader_charges_e": {"C1": -0.96, "C2": -0.23, "C3": -1.08, "C4": -1.37}, "work_function_eV": {"clean": 4.7, "with_it": 4.95}, "d_band_centre_of_the_bonded_atoms_when_clean_eV": -0.35, "largest_move_of_a_slab_atom_Å": 1.22, "wavenumbers_cm-1": "420i 285 357 401 422 499 514 531 631 698 948 1374", "structure_Å": "C1 0.00 0.00 1.22; C2 -1.07 -0.71 0.65; C3 -1.83 -1.86 0.53; C4 -1.80 0.72 -0.46; Mo(s) 1.22 0.00 -0.42; Si(s) -0.65 1.69 0.81; Mo(s) -1.19 -1.25 -1.54; Mo(s) -3.61 -2.48 -0.54; Si(s) -1.17 -3.56 0.13; Mo(s) -0.61 1.56 -2.12; Mo(s) -3.34 0.15 -1.65; Mo(s) -2.71 2.76 -0.61"}}, "doubts": ["Some of these results are doubtful; see the notes after them."], "notes_on_the_results": {"doubts": ["star-C4* moves an atom of the slab by 1.42 Å, so it doesn't simply lie on the face as that was cut.", "The top moves an atom of the slab by 1.22 Å, so it doesn't simply lie on the face as that was cut."]}, "run_times": ["a search for a fragment's poses with the learned potential PET-MAD (76 atoms): 342 s on 16 vCPUs (AMD EPYC).", "a search for a step's saddles with the learned potential PET-MAD (76 atoms): 444 s on 16 vCPUs (AMD EPYC).", "rev-vdW-DF2 search for a saddle and its ends in our DFT code, with the learned potential PET-MAD choosing the steps, 2 runs (76 atoms): 316 to 443 s each on 16 vCPUs (AMD EPYC, Intel Xeon).", "rev-vdW-DF2 relaxation of a slab in our DFT code (72 atoms): 31 s on 16 vCPUs (AMD EPYC).", "rev-vdW-DF2 single point on a slab in our DFT code, with a search for lower electronic states, 3 runs (72 to 76 atoms): 19 to 867 s each on 16 vCPUs (AMD EPYC, Intel Xeon).", "r²SCAN+rVV10 single point on a slab in our DFT code, with a search for lower electronic states, 2 runs (72 to 76 atoms): 95 to 155 s each on 16 vCPUs (AMD EPYC).", "optB88-vdW single point on a slab in our DFT code, with a search for lower electronic states, 2 runs (72 to 76 atoms): 30 to 74 s each on 16 vCPUs (AMD EPYC, Intel Xeon).", "RPBE single point on a slab in our DFT code, with a search for lower electronic states, 2 runs (72 to 76 atoms): 39 to 45 s each on 16 vCPUs (AMD EPYC).", "searches for saddles and their ends with a learned potential, and not DFT (76 atoms): 13 s on one shared H100.", "rev-vdW-DF2 force constants of an adsorbate by finite differences in our DFT code (76 atoms): 529 s on 16 vCPUs (Intel Xeon)."]}